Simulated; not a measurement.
{"formula": "Cd2InBi5", "space_group": "Cm", "property": "electric field gradients and quadrupole couplings", "method": {"name": "r²SCAN+rVV10", "program": "dft", "known_error": "In our tests on 74 crystals, 83 quadrupole couplings of various elements lay typically 10% from the measured ones, and within 25% four times in five, though small ones can be far off."}, "notes": ["The gradients are for atoms at rest. Vzz is the tensor's principal value of largest size. A coupling is the size of eQVzz/h, for the isotope's tabulated quadrupole moment Q (Stone, IAEA, INDC(NDS)-0833, 2021, and for Bi arXiv:2503.19488). A site's number counts its element's sites in the structure's order. The gradients are calculated with harder PAW data than usual, which can change the gradients at elements other than Bi by about a tenth.", "Spin–orbit coupling is left out, which can move the gradients at and beside In and Bi. In our tests it moved some heavy elements' by next to nothing, and Bi's in Bi₂Se₃ by over half."], "structure": {"cell": {"a": 9.249, "b": 9.614, "c": 7.018, "beta": 130.67}, "sites": [["Cd", "2a", 0, 0, 0], ["Cd", "2a", 0.3493, 0, 0.5149], ["In", "2a", -0.0027, 0, 0.5293], ["Bi", "2a", 0.3997, 0, 0.1251], ["Bi", "4b", 0.1781, 0.3301, 0.9829], ["Bi", "4b", 0.219, 0.2859, 0.5695]], "relaxed_in": "r²SCAN+rVV10", "starting_structure": "a calculated one from the Alexandria database"}, "values": {"sites": {"Cd1": {"Vzz_1e21_V_per_m2": -6.09, "asymmetry": 0.17}, "Cd2": {"Vzz_1e21_V_per_m2": -6.01, "asymmetry": 0.15}, "In": {"Vzz_1e21_V_per_m2": 2.08, "asymmetry": 0.39, "isotope": "115In", "quadrupole_coupling_size_MHz": 38.7, "highest_NQR_line_MHz": 6.38}, "Bi1": {"Vzz_1e21_V_per_m2": -13.7, "asymmetry": 0.53, "Vzz_axis": "at 30° to its shortest bond (to Cd)", "isotope": "209Bi", "quadrupole_coupling_size_MHz": 140, "highest_NQR_line_MHz": 22.8}, "Bi2": {"Vzz_1e21_V_per_m2": -19.6, "asymmetry": 0.64, "Vzz_axis": "at 21° to its shortest bond (to Cd)", "isotope": "209Bi", "quadrupole_coupling_size_MHz": 200, "highest_NQR_line_MHz": 32.2}, "Bi3": {"Vzz_1e21_V_per_m2": -24.1, "asymmetry": 0.73, "Vzz_axis": "towards a neighbouring In", "isotope": "209Bi", "quadrupole_coupling_size_MHz": 246, "highest_NQR_line_MHz": 39.2}}}, "ground_state": {"method": "r²SCAN+rVV10", "program": "dft", "energy_above_hull_meV_per_atom": 105, "magnetic_order": "none"}, "notes_on_the_results": {"notes": ["By Löwdin's projections, Bi1's p orbital along the axis of Vzz holds 1.17 electrons, and the two across it 1.10 each on average; Bi2's p orbital along the axis of Vzz holds 1.17 electrons, and the two across it 1.04 each on average; Bi3's p orbital along the axis of Vzz holds 1.17 electrons, and the two across it 1.06 each on average. These counts move charge from anions to cations, so they compare only between sites with like neighbours, and to about 0.03 electron. In our tests an imbalance of under 0.2 electron followed the gradient poorly.", "At Cd1, Cd2 and In, a coarser mesh of k-points may change the gradient by up to a quarter, or by 0.04 × 10²¹ V/m² where it is small."]}, "run_times": {"this_property": ["r²SCAN+rVV10 single point with electric field gradients, 2 runs (8 atoms, 800 eV cutoff): 93 s (810 k-points) and 3.0 min (12×12×12 k-mesh) on 16 vCPUs (AMD EPYC).", "r²SCAN+rVV10 single point (8 atoms, 392 k-points): 24 s on 16 vCPUs (AMD EPYC).", "Together these used 80 vCPU-minutes."]}}